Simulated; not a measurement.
{"formula": "Tl4SnTe3", "space_group": "I4/mcm", "property": "orbital make-up of the electronic states", "method": {"name": "r²SCAN+rVV10, with Löwdin's projections of the states", "program": "our DFT code", "known_error": "In our tests on 61 crystals, our DFT code and VASP agreed within 0.05 eV on a centre and 1 point on a share nine times in ten, but another choice of orbitals often changes a share by 10 to 60% of itself, and typically moves a centre by 0.1 eV, or by 0.3 for an early metal's d and 0.7 for a metal's p."}, "notes": ["Our DFT code projects the states on free atoms' orbitals, made orthogonal by Löwdin's method, and our own script averages over energy, so counts and shares are approximate.", "A shell's centre is the mean energy of the middle 80% of its filled states, over all its element's atoms, and its marks are the means around their 10% and 90% points. Its count includes its share of the bonds, so a formally empty shell has one too.", "Energies are from the valence-band top, and states are counted down to −17 eV. A shell may have gaps between its marks, so its centre is a mean and needn't be a level. Weight in a distant band can pull a mark far out, and the centre too.", "The shares of the highest filled and the lowest empty state are means over any states that are degenerate with them. Those within 0.3 eV can differ, since a flatter band nearby can outweigh that state.", "The rest of the states lies in shells that aren't named, such as most elements' outer s, or in no orbital, as between the atoms.", "These states are calculated without spin–orbit coupling, which would split Sn 5p, Te 5p and Tl 6p, and could mix or swap the make-up of the band edges.", "The remaining notes are on the crystal's structure and ground state.", "The ground state's two gaps alone don't show whether spin–orbit coupling has inverted the bands.", "With spin–orbit coupling a gap in r²SCAN+rVV10 is usually too narrow, unless the bands are inverted, so it needn't be nearer the real one than the gap without."], "caution": "The crystal's structure or ground state is in some doubt; see the notes after the results.", "structure": {"cell": {"a": 8.823, "c": 13.042}, "sites": [["Tl", "16l", 0.1456, 0.6456, 0.1608], ["Sn", "4c", 0, 0, 0], ["Te", "4a", 0, 0, 0.25], ["Te", "8h", 0.3341, 0.8341, 0]], "relaxed_in": "r²SCAN+rVV10", "starting_structure": "a calculated one from the Materials Project"}, "values": {"filled_shells": {"Tl 6s": {"electrons_per_atom": 1.8, "centre_eV": -5.34, "lower_mark_eV": -7.6, "upper_mark_eV": -1.4}, "Tl 6p": {"electrons_per_atom": 1.2, "centre_eV": null, "lower_mark_eV": null, "upper_mark_eV": -1.3}, "Sn 5s": {"electrons_per_atom": 1.9, "centre_eV": -6.26, "lower_mark_eV": -8.6, "upper_mark_eV": -1.2}, "Sn 5p": {"electrons_per_atom": 1.8, "centre_eV": null, "lower_mark_eV": null, "upper_mark_eV": -1.3}, "Te 5s": {"electrons_per_atom": 1.8, "centre_eV": -10.88, "lower_mark_eV": -12.1, "upper_mark_eV": -7.3}, "Te 5p": {"electrons_per_atom": 4.3, "centre_eV": -2.25, "lower_mark_eV": -5.6, "upper_mark_eV": -0.8}}, "shares_within_0.3_eV_of_the_valence_band_top_percent": {"Te 5p": 56, "Tl 6s": 14, "Sn 5s": 13, "Tl 6p": 11, "Sn 5p": 3, "Te 5s": 1, "the rest": 2}, "shares_within_0.3_eV_of_the_conduction_band_bottom_percent": {"Sn 5p": 49, "Tl 6p": 22, "Te 5s": 15, "Te 5p": 9, "Tl 6s": 1, "Sn 5s": 1, "the rest": 4}, "shares_of_the_highest_filled_state_percent": {"Te 5p": 58, "Tl 6s": 36, "Tl 6p": 4, "the rest": 1}, "shares_of_the_lowest_empty_state_percent": {"Sn 5p": 55, "Tl 6p": 22, "Te 5s": 19, "the rest": 4}}, "ground_state": {"method": "r²SCAN+rVV10", "program": "our DFT code", "energy_above_hull_meV_per_atom": 5, "magnetic_order": "none"}, "notes_on_the_results": {"notes": ["Part of Tl 6p lies far down, among the s bands, which pull its lower mark down to −11.2 eV, and can pull its centre too, which comes out at −4.37 eV, so neither is given as a value.", "Part of Sn 5p lies far down, among the s bands, which pull its lower mark down to −9.7 eV, and can pull its centre too, which comes out at −3.50 eV, so neither is given as a value.", "The remaining notes are on the crystal's structure and ground state.", "The crystal lies 5 meV per atom above another structure of this formula, one from our own calculations in space group Cc.", "In r²SCAN+rVV10, a gap as narrow as this crystal's is often half the real one, or less."]}, "run_times": {"this_property": ["Our DFT code, r²SCAN+rVV10 single point with density of states (16 atoms, 5×5×5 k-mesh, 9×9×9 k-mesh for the density of states): 43 s on 16 vCPUs (AMD EPYC)."]}}